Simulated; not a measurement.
{"formula": "C32H22F10N2O6", "space_group": "P-1", "property": "band gap", "method": {"name": "HSE06, without phonons or spin–orbit coupling, but for the values that name the coupling", "program": "dft", "known_error": ""}, "notes": ["HSE06's band edges were sought on its k-mesh, at points where the ground state's bands lie at or near their edges, and where its own levels pointed to a narrower gap. So a place that symmetry doesn't fix is usually taken from those bands, and is only rough.", "Coordinates of k are in the reciprocal axes of the conventional cell."], "values": {"band_gap_eV": 3.54, "gap_type": "indirect", "valence_top_at": "zone-boundary point k = (0, 0, 0.5)", "conduction_bottom_at": "zone-boundary point k = (0, 0.5, 0)", "least_direct_gap_eV": 3.57, "least_direct_gap_at": "near k = (0.02, 0.24, 0.25)", "band_gap_with_spin_orbit_eV": 3.54}, "structure": {"cell": {"a": 6.754, "b": 8.223, "c": 13.273, "alpha": 91.39, "beta": 106.18, "gamma": 90.93}, "sites": [["C", "2i", 0.0173, 0.0225, 0.058], ["C", "2i", 0.1556, 0.247, 0.1858], ["C", "2i", 0.1639, 0.1621, 0.2767], ["C", "2i", 0.2057, 0.4133, 0.1925], ["C", "2i", 0.2201, 0.2439, 0.374], ["C", "2i", 0.2364, 0.1508, 0.4716], ["C", "2i", 0.2378, 0.4296, 0.8673], ["C", "2i", 0.2594, 0.4963, 0.2893], ["C", "2i", 0.2653, 0.4104, 0.3795], ["C", "2i", 0.2574, 0.5908, 0.71], ["C", "2i", 0.2859, 0.5798, 0.8182], ["C", "2i", 0.3129, 0.6747, 0.296], ["C", "2i", 0.2942, 0.7344, 0.6652], ["C", "2i", 0.3547, 0.7216, 0.8796], ["C", "2i", 0.3646, 0.8714, 0.7282], ["C", "2i", 0.3961, 0.8647, 0.8357], ["H", "2i", 0.1226, 0.2407, 0.0254], ["H", "2i", 0.1276, 0.0334, 0.272], ["H", "2i", 0.1474, 0.0365, 0.4544], ["H", "2i", 0.184, 0.2215, 0.5295], ["H", "2i", 0.1988, 0.4778, 0.1215], ["H", "2i", 0.1786, 0.207, 0.8428], ["H", "2i", 0.2481, 0.7323, 0.2212], ["H", "2i", 0.2567, 0.7367, 0.356], ["H", "2i", 0.3041, 0.4747, 0.4552], ["H", "2i", 0.3969, 0.1208, 0.5085], ["H", "2i", 0.48, 0.6947, 0.317], ["O", "2i", 0.0287, 0.0744, 0.8822], ["O", "2i", 0.207, 0.4294, 0.9535], ["O", "2i", 0.2301, 0.2968, 0.808], ["N", "2i", 0.1005, 0.1719, 0.085], ["F", "2i", 0.1888, 0.4654, 0.6436], ["F", "2i", 0.2607, 0.7415, 0.5616], ["F", "2i", 0.3851, 0.7245, 0.9829], ["F", "2i", 0.4016, 0.0092, 0.6864], ["F", "2i", 0.4688, 0.9965, 0.8954]], "relaxed_in": "r²SCAN+rVV10", "starting_structure": "a measured one from the Crystallography Open Database"}, "ground_state": {"method": "r²SCAN+rVV10", "program": "dft", "energy_above_hull_meV_per_atom": 299, "band_gap_eV": 2.8, "magnetic_order": "none"}, "notes_on_the_results": {"notes": ["Spin–orbit coupling doesn't change the gap in r²SCAN on this structure, and so is taken not to change HSE06's.", "The remaining notes are on the crystal's structure and ground state.", "Its volume ends 6% smaller than in the measured structure from which it began. The calculation leaves out thermal and zero-point expansion."]}, "run_times": {"this_property": ["HSE06 single point with band energies (72 atoms, 12 k-points, bands at 7 k-points): 24 s on 32 vCPUs (AMD EPYC).", "r²SCAN single point, 2 runs (72 atoms): 9 s (18 k-points) and 39 s (72 k-points) on 16 vCPUs (Intel Xeon).", "r²SCAN single point with band energies, 3 runs (72 atoms, 18 k-points): from 25 s (bands at 45 k-points) to 77 s (bands at 95 k-points) on 16 vCPUs (Intel Xeon), summing to 2.5 min.", "r²SCAN+SOC single point with band energies (72 atoms, 18 k-points, with a search for the band edges over many further k-points): 26 s on 16 vCPUs (AMD EPYC).", "Together these used 73 vCPU-minutes.", "Of these, the runs added for a study of the band edges with spin–orbit coupling (methods run: r²SCAN, r²SCAN+SOC) used 61 vCPU-minutes.", "A calculation may also rest on runs that weren't added for it."]}}